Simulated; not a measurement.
{"formula": "CeZn2Al2", "space_group": "I4/mmm", "property": "magnetic moments under pressure", "method": {"name": "r²SCAN, from cells of slightly less and more volume with the shape and atoms relaxed, at 0 K", "program": "dft", "known_error": "In our tests of r²SCAN on three strongly magnetic metals, the net moment's fall with pressure was within 12% of the measured one in two of them, but three times too small in YFe₂, and in 29 crystals whose d ln m/d ln V was 1 or more, another meta-GGA found no magnetic order in half, and typically differed by a factor of two in the rest."}, "notes": ["The remaining notes are on the crystal's structure and ground state.", "r²SCAN leaves the 4f electron of trivalent Ce at the Fermi level, which can make an insulator a metal. A partly filled 4f shell has several states in r²SCAN, and a calculation can end in one that is up to 0.1 eV per atom above the lowest.", "r²SCAN can give a metal moments that are too large, or that the real one lacks, and can choose the wrong order."], "caution": "Some of these results are doubtful; see the notes after them.", "structure": {"cell": {"a": 4.19, "c": 10.942}, "sites": [["Ce", "2a", 0, 0, 0], ["Zn", "4e", 0, 0, 0.3882], ["Al", "4d", 0, 0.5, 0.25]], "relaxed_in": "r²SCAN", "starting_structure": "a calculated one from the Materials Project"}, "values": {"log_moment_slope_with_log_volume": 0.66, "hydrostatic_bulk_modulus_GPa": 79.7}, "ground_state": {"method": "r²SCAN", "program": "dft", "energy_above_hull_meV_per_atom": 0, "magnetic_order": "antiferromagnetic", "kind_of_order_is_decided_in_this_method": false}, "notes_on_the_results": {"notes": ["With 2% less and more volume (steps of 0.02 in ln V), and the shape and atoms relaxed, in the same magnetic order, the pressure changes by +1.66 and −1.53 GPa, which is a bulk modulus of 79.7 GPa. Each 1% of volume changes a by 0.34% and c by 0.32%.", "The integral of the spin density's size, which is 0.22 μB per atom, changes by −1.41% when squeezed and by +1.22% when stretched, so d ln m/d ln V is 0.66.", "Its elastic constants didn't settle whether the structure is mechanically stable, and these results are for it with its symmetry kept.", "The remaining notes are on the crystal's structure and ground state.", "The magnetic order is undecided, since the lowest states are too close to rank with confidence."]}, "run_times": {"this_property": ["r²SCAN relaxation in a fixed cell, 8 runs (20 atoms, 288 k-points, spin-polarised): from 99 s to 3.2 min (both of those: 3 steps) on 16 vCPUs (AMD EPYC), summing to 17 min."]}}